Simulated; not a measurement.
{"formula": "ZrAl4C4", "space_group": "P-3m1", "property": "orbital make-up of the electronic states", "method": {"name": "r²SCAN, with Löwdin's projections of the states", "program": "our DFT code", "known_error": "In our tests on 61 crystals, our DFT code and VASP agreed within 0.05 eV on a centre and 1 point on a share nine times in ten, but another choice of orbitals often changes a share by 10 to 60% of itself, and typically moves a centre by 0.1 eV, or by 0.3 for an early metal's d and 0.7 for a metal's p."}, "notes": ["Our DFT code projects the states on free atoms' orbitals, made orthogonal by Löwdin's method, and our own script averages over energy, so counts and shares are approximate.", "A shell's centre is the mean energy of the middle 80% of its filled states, over all its element's atoms, and its marks are the means around their 10% and 90% points. Its count includes its share of the bonds, so a formally empty shell has one too.", "Energies are from the Fermi level, and states are counted down to −17 eV. A shell may have gaps between its marks, so its centre is a mean and needn't be a level. Weight in a distant band can pull a mark far out, and the centre too.", "Densities of states are of both spins, and are converged to about 5%, except beside narrow peaks and in dips. Those at the Fermi level are averaged over about 0.1 eV, so beside a steep edge they take in its tail.", "The rest of the states lies in shells that aren't named, such as most elements' outer s, or in no orbital, as between the atoms. Most metals' empty p shells aren't projected on, so their neighbours' counts and shares take in part of that weight."], "values": {"filled_shells": {"Zr 4d": {"electrons_per_atom": 2.7, "centre_eV": null, "lower_mark_eV": null, "upper_mark_eV": -1.4}, "Al 3p": {"electrons_per_atom": 1.5, "centre_eV": null, "lower_mark_eV": null, "upper_mark_eV": -1.5}, "C 2p": {"electrons_per_atom": 3.8, "centre_eV": -2.82, "lower_mark_eV": -5.7, "upper_mark_eV": -0.8}}, "states_at_the_fermi_level_per_eV_per_atom": 0.14, "mean_states_per_eV_per_atom_in_ranges_from_the_fermi_level": {"−1.5 to 0 eV": 0.36, "−0.3 to 0 eV": 0.17, "0 to 0.3 eV": 0.07, "0 to 1.5 eV": 0.061}, "shares_at_the_fermi_level_percent": {"C 2p": 77, "Zr 4d": 14, "Al 3p": 4, "the rest": 5}, "states_at_the_fermi_level_per_eV_per_atom_of_its_element": {"Zr 4d": 0.17, "Al 3p": 0.011, "C 2p": 0.24}}, "structure": {"cell": {"a": 3.34, "c": 21.992}, "sites": [["Zr", "2d", "1/3", "2/3", 0.0618], ["Al", "2c", 0, 0, 0.1662], ["Al", "2c", 0, 0, 0.3519], ["Al", "2d", "1/3", "2/3", 0.5452], ["Al", "2d", "1/3", "2/3", 0.7314], ["C", "1a", 0, 0, 0], ["C", "1b", 0, 0, 0.5], ["C", "2c", 0, 0, 0.2542], ["C", "2d", "1/3", "2/3", 0.6323], ["C", "2d", "1/3", "2/3", 0.8747]], "relaxed_in": "r²SCAN", "starting_structure": "a calculated one from the Materials Project"}, "ground_state": {"method": "r²SCAN", "program": "our DFT code", "energy_above_hull_meV_per_atom": 18, "magnetic_order": "none"}, "notes_on_the_results": {"notes": ["Part of Zr 4d lies far down, among the s bands, which pull its lower mark down to −9.5 eV, and can pull its centre too, which comes out at −3.64 eV, so neither is given as a value.", "Part of Al 3p lies far down, among the s bands, which pull its lower mark down to −12.0 eV, and can pull its centre too, which comes out at −6.24 eV, so neither is given as a value.", "Within 1.5 eV of the Fermi level the density of states, per eV and atom and averaged over about 0.1 eV, is highest (0.58) at the lower end of that range. Within 1.5 eV of the Fermi level it is lowest (0.041) at +0.30 eV."]}, "run_times": {"this_property": ["Our DFT code, r²SCAN single point with density of states (18 atoms, 432 k-points, 1,587-point k-mesh for the density of states): 38 s on 4 vCPUs (AMD EPYC 9R45)."]}}